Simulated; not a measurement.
{"formula": "Fe5Si3", "space_group": "Im-3m", "property": "electric field gradients and quadrupole couplings", "method": {"name": "r²SCAN", "program": "dft", "known_error": "In our tests on 74 crystals, none a known magnet or with a U, 83 quadrupole couplings lay typically 10% from the measured ones, but small ones can be far off, and in four salts with nearly degenerate d orbitals Fe's Mössbauer splittings were mostly 1.6 to 3 times too large."}, "notes": ["The gradients are for atoms at rest. Vzz is the tensor's principal value of largest size. A site's number counts its element's sites in the structure's order.", "The gradients are those of the magnetic state, whose order, uneven filling of the orbitals or slight distortion can give a site a gradient or an asymmetry that the structure's symmetry forbids. Where it makes a site's atoms differ, the largest is given.", "The remaining notes are on the crystal's structure and ground state.", "r²SCAN puts the magnetic metals Cr, Fe and Co too low in energy beside many of their compounds, so one that has been made can seem unstable, most of all where that element is among its competing phases.", "r²SCAN can give a metal moments that are too large, or that the real one lacks, and can choose the wrong order."], "caution": "Some of these results are doubtful; see the notes after them.", "structure": {"cell": {"a": 5.493}, "sites": [["Fe", "2a", 0, 0, 0], ["Fe", "8c", 0.25, 0.25, 0.25], ["Si", "6b", 0, 0.5, 0.5]], "relaxed_in": "r²SCAN", "starting_structure": "a calculated one from the Alexandria database"}, "values": {"sites": {"Fe1": {"Vzz_1e21_V_per_m2": 0.0}, "Fe2": {"Vzz_1e21_V_per_m2": 0.77, "asymmetry": 0.0, "Vzz_axis": "along ⟨111⟩ (towards a neighbouring Fe)"}, "Si": {"Vzz_1e21_V_per_m2": -1.77, "asymmetry": 0.0}}}, "ground_state": {"method": "r²SCAN", "program": "dft", "energy_above_hull_meV_per_atom": 44, "magnetic_order": "ferromagnetic"}, "notes_on_the_results": {"notes": ["By Löwdin's projections, Fe2's d orbitals hold 7.17 electrons, and dxy + dx²−y² − (dxz + dyz)/2 − dz² is +0.12, with z along the axis of Vzz. These counts move charge from anions to cations, so they compare only between sites with like neighbours, and to about 0.03 electron. A positive imbalance makes Vzz more positive, but uneven p orbitals, which aren't counted, often outweigh it.", "At Si, a coarser mesh of k-points may change the gradient by up to a quarter, or by 0.04 × 10²¹ V/m² where it is small.", "The remaining notes are on the crystal's structure and ground state.", "Another structure of this formula, a measured one (COD 9009219) in space group P6_3/mcm, lies 37 meV per atom below the crystal."]}, "run_times": {"this_property": ["r²SCAN single point with electric field gradients (8 atoms, 17×17×17 k-mesh, spin-polarised): 22 s on 16 vCPUs (AMD EPYC).", "r²SCAN single point with electric field gradients (8 atoms, 2,048 k-points, spin-polarised): 36 s on 4 vCPUs (AMD EPYC).", "r²SCAN single point (8 atoms, 12×12×12 k-mesh, spin-polarised): 35 s on 4 vCPUs (AMD EPYC).", "Together these used 11 vCPU-minutes."]}}